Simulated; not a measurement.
{"formula": "Rh2Ge3Se3", "space_group": "R-3", "property": "relaxed structure and formation energy", "method": {"name": "r²SCAN", "program": "dft", "known_error": "On compounds other than oxides and halides in our tests, it missed measured formation enthalpies by 0.06 eV per atom and volumes by 1.6% on average. Its competing phases and elements may have used any of our builds. Put on one zero, their energies agreed within 0.13 meV per atom in nine of ten, but about one magnetic run in fifty ended in another state."}, "notes": ["A learned potential took the relaxation's first steps, and DFT finished it. No distortion of lower symmetry was looked for, except any that an order of spins or orbitals brings, so the crystal may be unstable against one.", "The hull is built from a list of measured and predicted phases of these elements, in the same method. Most of those were relaxed by a learned potential and then loosely by DFT, which in a few left the potential's cell as it was.", "In our tests the cohesive energies of 22 transition metals missed by 0.4 eV per atom on average, and a compound carries its elements' errors in proportion.", "A label such as Rh1 counts that element's sites, in the structure's order.", "The formation energy is relative to fcc Rh, diamond Ge and trigonal Se.", "Our list of phases has no other structure of this formula, so none was compared."], "caution": "Some of these results are doubtful; see the notes after them.", "values": {"formation_energy_eV_per_atom": -0.552, "energy_above_hull_meV_per_atom": 0, "cohesive_energy_eV_per_atom": 4.31, "band_gap_eV": 0.65, "gap_is_direct": true, "least_direct_gap_eV": 0.65, "density_g_per_cm3": 6.92, "volume_Å3_per_atom": 19.8, "magnetic_order": "none", "dimensions_of_bonding": 3, "is_polar": false, "nearest_neighbours_Å": {"Rh–Ge": 2.39, "Rh–Se": 2.5}, "neighbours": {"Rh1": "3 Ge at 2.42 Å and 3 Se at 2.50 Å", "Rh2": "3 Ge (1 at 2.39, 1 at 2.40 and 1 at 2.41 Å) and 3 Se (1 at 2.51, 1 at 2.53 and 1 at 2.55 Å)", "Ge1": "2 Rh at 2.39 and 2.42 Å and 2 Se at 2.52 and 2.69 Å [1 more Se at 3.25 Å]", "Ge2": "2 Rh at 2.40 and 2.41 Å and 2 Se at 2.52 and 2.68 Å [1 more Se at 3.25 Å]", "Se1": "2 Rh at 2.50 and 2.55 Å and 2 Ge at 2.52 and 2.68 Å", "Se2": "2 Rh at 2.51 and 2.53 Å and 2 Ge at 2.52 and 2.69 Å"}, "shortest_distances_of_other_pairs_Å": {"Ge–Ge": 3.29}, "lowest_mixture_of_other_formulas": [{"formula": "RhGeSe", "space_group": "Pbca", "share_of_atoms": 0.75, "formation_energy_eV_per_atom": -0.58, "structure_is_by_analogy": true}, {"formula": "GeSe2", "space_group": "P2_1/c", "share_of_atoms": 0.188, "formation_energy_eV_per_atom": -0.317, "structure_is_from": "the Materials Project"}, {"formula": "Ge", "share_of_atoms": 0.062}], "energy_above_that_mixture_meV_per_atom": -57}, "measured": ["Measured on RhGe1.5Se1.5 (alloy, skutterudite-type, ordered anions, R-3): density 7.03 g/cm³ (298 K, X-ray density).", "Measured on RhGe1.5Se1.5 (alloy, skutterudite-type): density 7.03 g/cm³ (298 K, X-ray diffraction).", "Measured on RhGe1.5Se1.5 (alloy, trigonal, R-3): density 7.04 g/cm³ (calculated from X-ray cell)."], "structure": {"cell": {"a": 12.125, "c": 14.93}, "sites": [["Rh", "6c", 0, 0, 0.2469], ["Rh", "18f", 0.0011, 0.4973, 0.2491], ["Ge", "18f", 0.0106, 0.174, 0.8391], ["Ge", "18f", 0.0587, 0.6036, 0.106], ["Se", "18f", 0.0242, 0.1866, 0.3338], ["Se", "18f", 0.0509, 0.597, 0.5966]], "relaxed_in": "r²SCAN", "before_relaxation": {"source": "a calculated one from the Materials Project", "space_group": "R-3", "cell": {"a": 12.125, "c": 14.936}, "sites": [["Rh", "6c", 0, 0, 0.2471], ["Rh", "18f", 0.001, 0.4977, 0.2491], ["Ge", "18f", 0.0105, 0.1738, 0.839], ["Ge", "18f", 0.0588, 0.6039, 0.1059], ["Se", "18f", 0.0244, 0.1868, 0.3339], ["Se", "18f", 0.0507, 0.5965, 0.5965]]}}, "notes_on_the_results": {"notes": ["With a gap as narrow as this crystal's, r²SCAN can put the wrong valley lowest, as it does in Ge.", "Through its 3 Se, each Rh shares corners with 3 Rh (Rh–Se–Rh 118°). That count leaves out Ge.", "The relaxed crystal is itself among the listed phases, one from the Materials Project, and the Materials Project or the COD lists a sample in its space group.", "No moments survive from a start with parallel spins.", "The band gap is direct, at Γ.", "At its size, the gap in r²SCAN is typically 20 to 40% too narrow, by our tests, and can be under half the real one."]}, "run_times": {"relaxation_and_ground_state": ["The learned potential PET-MAD, first guess at the structure, which DFT may not use (32 atoms): 16 s on 4 vCPUs (AMD EPYC).", "r²SCAN single point, 3 runs (32 atoms): from 28 s (54 k-points) to 51 s (128 k-points) on 4 vCPUs, summing to 2.0 min.", "r²SCAN relaxation (32 atoms, 32 k-points, 4 steps): 34 s on 4 vCPUs (AMD EPYC).", "r²SCAN single point with band energies, 3 runs (32 atoms, 54 k-points): from 41 s (bands at 19 k-points) to 72 s (bands at 55 k-points) on 4 vCPUs, summing to 2.6 min.", "Together these used 22 vCPU-minutes."]}}